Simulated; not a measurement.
{"formula": "Ta3Al", "space_group": "Cmcm", "property": "orbital make-up of the electronic states", "method": {"name": "r²SCAN, with Löwdin's projections of the states", "program": "our DFT code", "known_error": "In our tests on 61 crystals, our DFT code and VASP agreed within 0.05 eV on a centre and 1 point on a share nine times in ten, but another choice of orbitals often changes a share by 10 to 60% of itself, and typically moves a centre by 0.1 eV, or by 0.3 for an early metal's d and 0.7 for a metal's p."}, "notes": ["Our DFT code projects the states on free atoms' orbitals, made orthogonal by Löwdin's method, and our own script averages over energy, so counts and shares are approximate.", "A shell's centre is the mean energy of the middle 80% of its filled states, over all its element's atoms, and its marks are the means around their 10% and 90% points. Its count includes its share of the bonds, so a formally empty shell has one too.", "Energies are from the Fermi level, and states are counted down to −17 eV. A shell may have gaps between its marks, so its centre is a mean and needn't be a level. Weight in a distant band can pull a mark far out, and the centre too.", "Densities of states are of both spins, and are converged to about 5%, except beside narrow peaks and in dips. Those at the Fermi level are averaged over about 0.1 eV, so beside a steep edge they take in its tail.", "The rest of the states lies in shells that aren't named, such as most elements' outer s, or in no orbital, as between the atoms. Most metals' empty p shells aren't projected on, so their neighbours' counts and shares take in part of that weight.", "These states are calculated without spin–orbit coupling, which would split Ta 5d."], "caution": "The crystal's structure or ground state is in some doubt; see the notes after the results.", "values": {"filled_shells": {"Ta 5d": {"electrons_per_atom": 4.0, "centre_eV": -2.09, "lower_mark_eV": -4.5, "upper_mark_eV": -0.6}, "Al 3p": {"electrons_per_atom": 2.4, "centre_eV": -3.0, "lower_mark_eV": -5.8, "upper_mark_eV": -0.8}}, "states_at_the_fermi_level_per_eV_per_atom": 0.4, "mean_states_per_eV_per_atom_in_ranges_from_the_fermi_level": {"−1.5 to 0 eV": 0.97, "−0.3 to 0 eV": 0.46, "0 to 0.3 eV": 0.46, "0 to 1.5 eV": 0.65}, "shares_at_the_fermi_level_percent": {"Ta 5d": 83, "Al 3p": 8, "the rest": 9}, "states_at_the_fermi_level_per_eV_per_atom_of_its_element": {"Ta 5d": 0.44, "Al 3p": 0.13}}, "structure": {"cell": {"a": 6.216, "b": 9.56, "c": 4.668}, "sites": [["Ta", "4c", 0, 0.1337, 0.25], ["Ta", "8g", 0.2387, 0.3926, 0.25], ["Al", "4c", 0, 0.6579, 0.25]], "relaxed_in": "r²SCAN", "starting_structure": "a calculated one from the Alexandria database"}, "ground_state": {"method": "r²SCAN", "program": "our DFT code", "energy_above_hull_meV_per_atom": 38, "magnetic_order": "none"}, "notes_on_the_results": {"notes": ["Within 1.5 eV of the Fermi level the density of states, per eV and atom and averaged over about 0.1 eV, is highest (1.44) at −1.15 eV. It stays above half of that from −1.93 to −0.78 eV, which reaches beyond those 1.5 eV. Within 1.5 eV of the Fermi level it is lowest (0.38) at −0.05 eV.", "The remaining notes are on the crystal's structure and ground state.", "Learned potentials relaxed some other structures of this formula and put them higher, and DFT didn't calculate them, so one may still be lower."]}, "run_times": {"this_property": ["Our DFT code, r²SCAN single point with density of states (8 atoms, 392 k-points, 2,366-point k-mesh for the density of states): 18 s on 16 vCPUs (AMD EPYC)."]}}